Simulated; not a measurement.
{"material": "amorphous MgO on InGaSb₂", "family": "amorphous insulators on silicon, germanium and other cubic channels", "design": {"channel": "InGaSb2", "host": "Mg", "guest": null, "share": 0.5, "nitrogen": 0}, "what": "one periodic stack of amorphous MgO and InGaSb₂(001), with two interfaces", "formula": "Ga24In24Mg107O119Sb40", "method": "A stack is periodic, with two abrupt interfaces on InGaSb₂(001), and has no native oxide, interlayer, hydrogen or fixed charge. Both of the channel's faces end in Ga and In. The insulator has just enough extra anions to take the electrons of the faces' cut bonds. The channel is an unstrained, ordered cell of eight atoms, and not a random alloy. The insulator was melted and quenched between the faces by the learned potential PET-MAD, with every mass set to 25 u, under restraints that keep the channel whole, its back bonds free of anions, the anions apart and the film unpolarised. Then r²SCAN relaxed it for up to about eight steps at one k-point, with the channel's inner planes held, and lined up the two sides by the potentials at their atoms. The insulator's edges are medians over 6 cells of the glass alone, which PET-MAD quenched and r²SCAN relaxed. They are from PBE0 with 1/ε∞ of exact exchange, in one snapshot of PET-MAD's zero-point and 300 K vibrations. The channel's edges are HSE06's at r²SCAN's lattice, with the valence edge raised as spin–orbit coupling raises r²SCAN's. The code is our DFT code, but for the channel's lattice and spin–orbit shift and the glass's ε∞, which are VASP's.", "check_against_measurements": {"summary": "This method failed its check, against internal photoemission from one group on 12 channels and photoemission from seven groups on silicon. Between channels, a change in the insulator's conduction edge over the channel's valence edge was 0.68 eV off (root mean square), where 0.5 was allowed and predicting no change gives 0.70. A change of insulator was 0.69 eV off for electrons, against 0.64, and 0.87 for holes, against 0.92. Without silica, both were about twice as far off as predicting no change. Against internal photoemission, the conduction edges of insulators other than silica lay 0.5 eV too low on silicon, on average, and 0.5 eV too high on germanium. Barriers for holes were 0.7 eV too high on average, and Al₂O₃'s and HfO₂'s on silicon 0.9 to 2.3 eV too high. Nine of the alloy channels weren't compared, SiGe among them. The channel's gap, which the barrier for electrons subtracts, is unchecked, as are the density, the permittivity and the bonds.", "properties": {}}, "caveats": ["The potential feels no long-range field, and it sets where the ions near the interface end up, and so the interface's dipole. Melting eight pairs again in r²SCAN moved their mean barriers by up to 0.7 eV, and the standard errors leave that out.", "A stack has a gap if r²SCAN gives it over 0.3 eV at its one k-point. The others are averaged in, and the mean is unsound if they are the majority.", "By our own rule, a cell is partly crystallised if its cations' strongest Bragg peak is over half a perfect crystal's. Glassy ones have 0.15 to 0.4 of it, and some lie between.", "The hybrid's gaps of these glasses can miss those of real films by about 2 eV either way. Silica's is 9.9 eV against a measured 8.9 (Afanas'ev and Stesmans, 2000)."], "caution": "Some of these results are doubtful; see the notes after them.", "this_stack": {"electron_barrier_ev": 2.231, "hole_barrier_ev": 3.309, "r2scan_gap_at_one_k_point_ev": 0.683}, "mean_of_all_stacks": {"electron_barrier_ev": 2.427, "hole_barrier_ev": 3.113, "percent_with_a_gap": 90.0}, "partly_crystallised": false, "strongest_bragg_peak_of_the_cations": 0.261, "mean_atom_of_the_channel_faces": {"bonds_to_insulator_anions": 2.188, "bonds_to_insulator_cations": 0.938, "bonds_along_the_face": 0.0, "share_with_under_four_bonds": 0.062}, "largest_force_left_ev_angstrom": 0.177, "quench_ps": 14.4, "structure_from_learned_potential": {"lattice_angstrom": [[12.697, 0.0, 0.0], [0.0, 12.697, 0.0], [0.0, 0.0, 33.98]], "sites_fractional": [["Ga", 0.9476, 0.9867, 0.4634], ["In", 0.2387, 0.2426, 0.471], ["Ga", 0.9917, 0.433, 0.4877], ["In", 0.2666, 0.7883, 0.4779], ["Ga", 0.5026, 0.9837, 0.4565], ["In", 0.7656, 0.2851, 0.4706], ["Ga", 0.5179, 0.5502, 0.4662], ["In", 0.7672, 0.739, 0.4732], ["Sb", 0.1133, 0.3769, 0.4228], ["Sb", 0.3847, 0.1303, 0.4209], ["Sb", 0.1051, 0.88, 0.4237], ["Sb", 0.3735, 0.6434, 0.4203], ["Sb", 0.6144, 0.3912, 0.4234], ["Sb", 0.8697, 0.1402, 0.4193], ["Sb", 0.6276, 0.856, 0.4174], ["Sb", 0.8982, 0.6148, 0.424], ["Ga", 0.0022, 0.2523, 0.374], ["In", 0.2465, 0.0002, 0.3762], ["Ga", 0.9964, 0.7479, 0.376], ["In", 0.2501, 0.5014, 0.3752], ["Ga", 0.5029, 0.2552, 0.3754], ["In", 0.747, 0.9995, 0.3737], ["Ga", 0.4995, 0.7477, 0.3721], ["In", 0.7553, 0.5084, 0.3756], ["Sb", 0.1164, 0.125, 0.327], ["Sb", 0.3836, 0.375, 0.327], ["Sb", 0.1164, 0.625, 0.327], ["Sb", 0.3836, 0.875, 0.327], ["Sb", 0.6164, 0.125, 0.327], ["Sb", 0.8836, 0.375, 0.327], ["Sb", 0.6164, 0.625, 0.327], ["Sb", 0.8836, 0.875, 0.327], ["Ga", 0.0, 0.0, 0.2803], ["In", 0.25, 0.25, 0.2803], ["Ga", 0.0, 0.5, 0.2803], ["In", 0.25, 0.75, 0.2803], ["Ga", 0.5, 0.0, 0.2803], ["In", 0.75, 0.25, 0.2803], ["Ga", 0.5, 0.5, 0.2803], ["In", 0.75, 0.75, 0.2803], ["Sb", 0.1164, 0.375, 0.2335], ["Sb", 0.3836, 0.125, 0.2335], ["Sb", 0.1164, 0.875, 0.2335], ["Sb", 0.3836, 0.625, 0.2335], ["Sb", 0.6164, 0.375, 0.2335], ["Sb", 0.8836, 0.125, 0.2335], ["Sb", 0.6164, 0.875, 0.2335], ["Sb", 0.8836, 0.625, 0.2335], ["Ga", 0.0, 0.25, 0.1868], ["In", 0.25, 0.0, 0.1868], ["Ga", 0.0, 0.75, 0.1868], ["In", 0.25, 0.5, 0.1868], ["Ga", 0.5, 0.25, 0.1868], ["In", 0.75, 0.0, 0.1868], ["Ga", 0.5, 0.75, 0.1868], ["In", 0.75, 0.5, 0.1868], ["Sb", 0.1164, 0.125, 0.1401], ["Sb", 0.3836, 0.375, 0.1401], ["Sb", 0.1164, 0.625, 0.1401], ["Sb", 0.3836, 0.875, 0.1401], ["Sb", 0.6164, 0.125, 0.1401], ["Sb", 0.8836, 0.375, 0.1401], ["Sb", 0.6164, 0.625, 0.1401], ["Sb", 0.8836, 0.875, 0.1401], ["Ga", 0.9988, 0.0018, 0.0951], ["In", 0.2439, 0.2584, 0.0938], ["Ga", 0.0074, 0.4937, 0.0945], ["In", 0.253, 0.7464, 0.0918], ["Ga", 0.5065, 0.9965, 0.0968], ["In", 0.7574, 0.2471, 0.0915], ["Ga", 0.5011, 0.5003, 0.0941], ["In", 0.7526, 0.7447, 0.0922], ["Sb", 0.1004, 0.3632, 0.0445], ["Sb", 0.4084, 0.143, 0.0564], ["Sb", 0.1105, 0.8793, 0.0489], ["Sb", 0.4043, 0.6363, 0.0449], ["Sb", 0.635, 0.3928, 0.0479], ["Sb", 0.902, 0.1242, 0.0418], ["Sb", 0.6298, 0.8891, 0.048], ["Sb", 0.8825, 0.6115, 0.0448], ["Ga", 0.0203, 0.1874, 0.9787], ["In", 0.2763, 0.0056, 0.0199], ["Ga", 0.9677, 0.7665, 0.005], ["In", 0.2426, 0.5103, 0.0185], ["Ga", 0.5352, 0.2518, 0.006], ["In", 0.7813, 0.9861, 0.9941], ["Ga", 0.4904, 0.8076, 0.9998], ["In", 0.7437, 0.5143, 0.9876], ["O", 0.7922, 0.7986, 0.8949], ["O", 0.3085, 0.6952, 0.6198], ["Mg", 0.5564, 0.2056, 0.8645], ["Mg", 0.5031, 0.6821, 0.8253], ["O", 0.5253, 0.2054, 0.7588], ["O", 0.9506, 0.1801, 0.7312], ["O", 0.5934, 0.7413, 0.6911], ["O", 0.2254, 0.5318, 0.5554], ["O", 0.0708, 0.1827, 0.8868], ["Mg", 0.2932, 0.8535, 0.6068], ["O", 0.3897, 0.6739, 0.9168], ["O", 0.0436, 0.2874, 0.8125], ["Mg", 0.3297, 0.848, 0.8014], ["O", 0.4192, 0.1289, 0.5393], ["Mg", 0.2483, 0.7046, 0.9397], ["Mg", 0.2984, 0.9517, 0.7091], ["O", 0.8851, 0.8668, 0.5932], ["O", 0.7873, 0.3095, 0.7035], ["Mg", 0.4527, 0.7233, 0.5968], ["O", 0.192, 0.5428, 0.9619], ["Mg", 0.9281, 0.7295, 0.7971], ["Mg", 0.088, 0.898, 0.9467], ["Mg", 0.7055, 0.8064, 0.9459], ["O", 0.6952, 0.9722, 0.941], ["Mg", 0.0581, 0.1746, 0.5286], ["Mg", 0.7644, 0.5464, 0.7993], ["O", 0.5595, 0.6646, 0.7727], ["O", 0.5258, 0.4787, 0.9025], ["Mg", 0.6781, 0.9534, 0.7101], ["O", 0.6825, 0.914, 0.6421], ["O", 0.8786, 0.5173, 0.5936], ["Mg", 0.5328, 0.3807, 0.6233], ["O", 0.378, 0.42, 0.6104], ["O", 0.9712, 0.0403, 0.6497], ["Mg", 0.5298, 0.7901, 0.5107], ["O", 0.8979, 0.208, 0.9491], ["Mg", 0.1359, 0.9834, 0.5325], ["O", 0.1761, 0.491, 0.8109], ["Mg", 0.6942, 0.7032, 0.7432], ["Mg", 0.7129, 0.9699, 0.5169], ["Mg", 0.9354, 0.5325, 0.8699], ["Mg", 0.5115, 0.4591, 0.841], ["O", 0.2633, 0.9643, 0.5685], ["O", 0.4288, 0.8043, 0.8441], ["O", 0.8504, 0.0655, 0.8716], ["O", 0.4296, 0.1875, 0.9004], ["O", 0.5527, 0.616, 0.6047], ["Mg", 0.6129, 0.1002, 0.6474], ["Mg", 0.0154, 0.3143, 0.8706], ["O", 0.2777, 0.2407, 0.8203], ["O", 0.7774, 0.7049, 0.7959], ["O", 0.9109, 0.4873, 0.7806], ["Mg", 0.9256, 0.7779, 0.9223], ["Mg", 0.4072, 0.283, 0.7852], ["O", 0.387, 0.829, 0.6974], ["O", 0.9946, 0.0464, 0.5099], ["O", 0.4459, 0.3241, 0.9719], ["Mg", 0.7277, 0.7787, 0.6646], ["Mg", 0.8342, 0.5391, 0.5358], ["O", 0.1573, 0.2794, 0.6608], ["Mg", 0.0894, 0.9511, 0.6683], ["Mg", 0.5953, 0.9317, 0.5923], ["O", 0.7242, 0.9141, 0.8306], ["Mg", 0.4637, 0.7239, 0.7332], ["Mg", 0.5584, 0.6025, 0.6627], ["O", 0.4836, 0.3103, 0.8355], ["Mg", 0.897, 0.3453, 0.8016], ["Mg", 0.4706, 0.1833, 0.5954], ["Mg", 0.566, 0.9623, 0.8176], ["O", 0.6807, 0.2628, 0.8888], ["Mg", 0.2825, 0.5389, 0.6093], ["O", 0.0584, 0.449, 0.897], ["Mg", 0.2255, 0.0647, 0.6141], ["O", 0.0164, 0.9175, 0.7174], ["O", 0.1226, 0.0651, 0.7972], ["Mg", 0.0604, 0.1829, 0.7687], ["O", 0.8371, 0.9055, 0.4877], ["Mg", 0.3054, 0.5532, 0.7858], ["Mg", 0.4866, 0.8094, 0.8978], ["O", 0.0474, 0.8542, 0.5369], ["Mg", 0.9421, 0.3063, 0.6992], ["Mg", 0.2787, 0.1761, 0.5522], ["O", 0.7676, 0.2503, 0.7939], ["O", 0.3493, 0.3154, 0.6952], ["O", 0.5893, 0.0864, 0.5868], ["O", 0.6865, 0.5084, 0.5512], ["O", 0.4318, 0.5924, 0.6971], ["Mg", 0.182, 0.3437, 0.7936], ["Mg", 0.6963, 0.4333, 0.7009], ["O", 0.1098, 0.1294, 0.5815], ["O", 0.0655, 0.316, 0.5072], ["Mg", 0.0901, 0.7364, 0.8601], ["O", 0.4562, 0.9567, 0.9121], ["Mg", 0.038, 0.1753, 0.6308], ["Mg", 0.0717, 0.9351, 0.7717], ["O", 0.9383, 0.8837, 0.7988], ["O", 0.1797, 0.7116, 0.6918], ["Mg", 0.5114, 0.8767, 0.6677], ["O", 0.2219, 0.5038, 0.7299], ["O", 0.7604, 0.1238, 0.6386], ["Mg", 0.2542, 0.1771, 0.702], ["O", 0.7965, 0.0307, 0.5599], ["Mg", 0.1706, 0.1214, 0.9258], ["Mg", 0.953, 0.1085, 0.9098], ["O", 0.6933, 0.2298, 0.5204], ["Mg", 0.1582, 0.152, 0.8421], ["O", 0.1469, 0.5369, 0.6392], ["O", 0.3218, 0.1818, 0.6082], ["Mg", 0.5638, 0.354, 0.9331], ["O", 0.5371, 0.239, 0.6489], ["O", 0.1469, 0.858, 0.6282], ["O", 0.4507, 0.5041, 0.5135], ["Mg", 0.1649, 0.3911, 0.5421], ["Mg", 0.3791, 0.5237, 0.9007], ["O", 0.2801, 0.4042, 0.8962], ["O", 0.0549, 0.7474, 0.9608], ["O", 0.7693, 0.3057, 0.5913], ["Mg", 0.3811, 0.9866, 0.534], ["O", 0.0373, 0.6899, 0.7568], ["Mg", 0.6723, 0.3578, 0.5518], ["O", 0.5479, 0.0195, 0.6898], ["Mg", 0.5643, 0.0605, 0.9285], ["Mg", 0.1663, 0.3938, 0.9366], ["O", 0.8346, 0.6979, 0.5286], ["Mg", 0.313, 0.7061, 0.8616], ["O", 0.5914, 0.0591, 0.8663], ["Mg", 0.898, 0.5374, 0.7228], ["Mg", 0.3036, 0.3071, 0.639], ["O", 0.5944, 0.0364, 0.4924], ["O", 0.6971, 0.6356, 0.951], ["O", 0.6036, 0.9413, 0.7631], ["O", 0.3295, 0.7053, 0.7714], ["O", 0.9226, 0.6241, 0.9172], ["O", 0.7654, 0.6878, 0.6222], ["Mg", 0.9504, 0.7759, 0.7143], ["Mg", 0.7429, 0.4061, 0.8817], ["Mg", 0.3256, 0.6955, 0.6784], ["O", 0.2087, 0.8079, 0.8372], ["O", 0.8515, 0.4071, 0.4993], ["O", 0.2141, 0.0403, 0.6713], ["O", 0.5314, 0.3143, 0.5687], ["Mg", 0.182, 0.9175, 0.8743], ["Mg", 0.1051, 0.5769, 0.697], ["Mg", 0.1925, 0.7494, 0.7466], ["Mg", 0.4987, 0.0553, 0.7443], ["O", 0.0065, 0.5509, 0.5209], ["O", 0.2254, 0.9022, 0.7592], ["Mg", 0.9085, 0.3682, 0.5905], ["Mg", 0.1695, 0.3701, 0.7096], ["O", 0.642, 0.4695, 0.6498], ["O", 0.6133, 0.1875, 0.9652], ["Mg", 0.7513, 0.247, 0.9435], ["O", 0.0234, 0.8706, 0.8884], ["O", 0.7194, 0.4001, 0.9443], ["O", 0.4037, 0.0026, 0.8118], ["Mg", 0.7955, 0.1858, 0.7422], ["Mg", 0.7113, 0.5478, 0.6067], ["O", 0.5515, 0.7795, 0.9525], ["O", 0.2877, 0.3146, 0.5257], ["O", 0.5724, 0.3915, 0.7274], ["O", 0.3915, 0.5721, 0.8427], ["Mg", 0.9066, 0.9285, 0.8511], ["Mg", 0.3968, 0.0441, 0.8687], ["Mg", 0.7898, 0.2024, 0.8496], ["Mg", 0.0644, 0.5953, 0.9334], ["O", 0.0209, 0.4375, 0.7022], ["O", 0.2243, 0.8564, 0.9261], ["Mg", 0.7214, 0.9826, 0.882], ["O", 0.4059, 0.4411, 0.7733], ["O", 0.8704, 0.3379, 0.8599], ["Mg", 0.769, 0.7757, 0.5743], ["Mg", 0.3693, 0.4595, 0.7163], ["O", 0.952, 0.6448, 0.6826], ["Mg", 0.4999, 0.2683, 0.7042], ["Mg", 0.1465, 0.7004, 0.6352], ["O", 0.1975, 0.1153, 0.5069], ["Mg", 0.05, 0.5575, 0.7893], ["O", 0.9422, 0.2952, 0.6417], ["Mg", 0.0668, 0.5416, 0.5773], ["Mg", 0.6261, 0.317, 0.7784], ["Mg", 0.5588, 0.591, 0.5457], ["O", 0.7904, 0.8161, 0.7188], ["O", 0.1781, 0.2562, 0.7458], ["O", 0.6447, 0.8477, 0.5462], ["Mg", 0.0688, 0.3983, 0.6415], ["O", 0.1446, 0.2543, 0.9604], ["O", 0.4361, 0.7049, 0.5419], ["Mg", 0.9121, 0.9429, 0.5412], ["O", 0.7839, 0.5405, 0.86], ["O", 0.6008, 0.7031, 0.8738], ["Mg", 0.9217, 0.0401, 0.705], ["O", 0.3666, 0.8787, 0.9951], ["Mg", 0.9931, 0.708, 0.5317], ["O", 0.9989, 0.6389, 0.8356], ["O", 0.0625, 0.3883, 0.5844], ["O", 0.6329, 0.4589, 0.8059], ["Mg", 0.4065, 0.3879, 0.5501], ["O", 0.0329, 0.6852, 0.5929], ["O", 0.4185, 0.8943, 0.49], ["Mg", 0.8289, 0.9939, 0.6199], ["O", 0.1802, 0.642, 0.8916], ["Mg", 0.2767, 0.0551, 0.7825], ["O", 0.0489, 0.0486, 0.9524], ["O", 0.2414, 0.0552, 0.8784], ["Mg", 0.3621, 0.2106, 0.9517], ["Mg", 0.7852, 0.2686, 0.6468], ["Mg", 0.5555, 0.6296, 0.9238], ["Mg", 0.9099, 0.639, 0.6269], ["O", 0.7442, 0.5562, 0.7314], ["Mg", 0.3372, 0.9428, 0.9437], ["Mg", 0.7346, 0.1579, 0.5783], ["Mg", 0.1802, 0.5014, 0.8663], ["O", 0.6031, 0.6581, 0.4894], ["Mg", 0.7804, 0.9159, 0.7747], ["O", 0.8606, 0.8392, 0.9757], ["Mg", 0.3529, 0.2918, 0.8664], ["Mg", 0.5617, 0.1537, 0.5266], ["Mg", 0.5487, 0.5129, 0.7603], ["O", 0.3468, 0.0838, 0.7337], ["Mg", 0.7172, 0.7668, 0.8433], ["O", 0.4563, 0.8722, 0.6117], ["O", 0.79, 0.035, 0.7346], ["Mg", 0.7733, 0.6379, 0.9019], ["Mg", 0.0315, 0.8383, 0.5932], ["O", 0.2882, 0.0794, 0.9631], ["Mg", 0.3302, 0.6059, 0.5247]]}, "structure_after_r2scan": {"lattice_angstrom": [[12.697, 0.0, 0.0], [0.0, 12.697, 0.0], [0.0, 0.0, 33.98]], "sites_fractional": [["Ga", 0.9537, 0.9767, 0.4635], ["In", 0.2229, 0.2326, 0.4694], ["Ga", 0.9969, 0.4177, 0.4858], ["In", 0.299, 0.795, 0.4734], ["Ga", 0.5004, 0.9892, 0.4568], ["In", 0.7687, 0.2687, 0.4698], ["Ga", 0.5186, 0.5342, 0.4648], ["In", 0.7628, 0.7339, 0.4748], ["Sb", 0.1102, 0.371, 0.4201], ["Sb", 0.382, 0.132, 0.4216], ["Sb", 0.1165, 0.8726, 0.4272], ["Sb", 0.3759, 0.6337, 0.42], ["Sb", 0.6174, 0.3809, 0.4235], ["Sb", 0.8756, 0.1298, 0.4185], ["Sb", 0.6221, 0.8532, 0.4183], ["Sb", 0.897, 0.6173, 0.424], ["Ga", 0.999, 0.2485, 0.3724], ["In", 0.2487, 0.0007, 0.3764], ["Ga", 0.9967, 0.7448, 0.3758], ["In", 0.2453, 0.4974, 0.3742], ["Ga", 0.5013, 0.2528, 0.3749], ["In", 0.7438, 0.9955, 0.3741], ["Ga", 0.4992, 0.7475, 0.3714], ["In", 0.7546, 0.5064, 0.3763], ["Sb", 0.1164, 0.125, 0.327], ["Sb", 0.3836, 0.375, 0.327], ["Sb", 0.1164, 0.625, 0.327], ["Sb", 0.3836, 0.875, 0.327], ["Sb", 0.6164, 0.125, 0.327], ["Sb", 0.8836, 0.375, 0.327], ["Sb", 0.6164, 0.625, 0.327], ["Sb", 0.8836, 0.875, 0.327], ["Ga", 0.0, 0.0, 0.2803], ["In", 0.25, 0.25, 0.2803], ["Ga", 0.0, 0.5, 0.2803], ["In", 0.25, 0.75, 0.2803], ["Ga", 0.5, 0.0, 0.2803], ["In", 0.75, 0.25, 0.2803], ["Ga", 0.5, 0.5, 0.2803], ["In", 0.75, 0.75, 0.2803], ["Sb", 0.1164, 0.375, 0.2335], ["Sb", 0.3836, 0.125, 0.2335], ["Sb", 0.1164, 0.875, 0.2335], ["Sb", 0.3836, 0.625, 0.2335], ["Sb", 0.6164, 0.375, 0.2335], ["Sb", 0.8836, 0.125, 0.2335], ["Sb", 0.6164, 0.875, 0.2335], ["Sb", 0.8836, 0.625, 0.2335], ["Ga", 0.0, 0.25, 0.1868], ["In", 0.25, 0.0, 0.1868], ["Ga", 0.0, 0.75, 0.1868], ["In", 0.25, 0.5, 0.1868], ["Ga", 0.5, 0.25, 0.1868], ["In", 0.75, 0.0, 0.1868], ["Ga", 0.5, 0.75, 0.1868], ["In", 0.75, 0.5, 0.1868], ["Sb", 0.1164, 0.125, 0.1401], ["Sb", 0.3836, 0.375, 0.1401], ["Sb", 0.1164, 0.625, 0.1401], ["Sb", 0.3836, 0.875, 0.1401], ["Sb", 0.6164, 0.125, 0.1401], ["Sb", 0.8836, 0.375, 0.1401], ["Sb", 0.6164, 0.625, 0.1401], ["Sb", 0.8836, 0.875, 0.1401], ["Ga", 0.9993, 0.9994, 0.094], ["In", 0.2446, 0.2582, 0.0936], ["Ga", 0.0052, 0.4947, 0.0936], ["In", 0.2508, 0.7474, 0.0916], ["Ga", 0.508, 0.9952, 0.0952], ["In", 0.7573, 0.2474, 0.0906], ["Ga", 0.5019, 0.4974, 0.0926], ["In", 0.7506, 0.7455, 0.0913], ["Sb", 0.0913, 0.3538, 0.0453], ["Sb", 0.4035, 0.1368, 0.0537], ["Sb", 0.1043, 0.8721, 0.0464], ["Sb", 0.3947, 0.6285, 0.0431], ["Sb", 0.6279, 0.3806, 0.0438], ["Sb", 0.8902, 0.1122, 0.0406], ["Sb", 0.6241, 0.8823, 0.0443], ["Sb", 0.8723, 0.6026, 0.0433], ["Ga", 0.9985, 0.1589, 0.9751], ["In", 0.2722, 0.9955, 0.0182], ["Ga", 0.9519, 0.7584, 0.0031], ["In", 0.228, 0.5038, 0.0183], ["Ga", 0.5401, 0.226, 0.002], ["In", 0.7615, 0.9883, 0.9867], ["Ga", 0.4831, 0.7908, 0.998], ["In", 0.7383, 0.4992, 0.9827], ["O", 0.7977, 0.7892, 0.8824], ["O", 0.2976, 0.6829, 0.6146], ["Mg", 0.5405, 0.1817, 0.8588], ["Mg", 0.4991, 0.6631, 0.8214], ["O", 0.5122, 0.1834, 0.7537], ["O", 0.9322, 0.1513, 0.7293], ["O", 0.5773, 0.7424, 0.6846], ["O", 0.2237, 0.5104, 0.5527], ["O", 0.0538, 0.1573, 0.8853], ["Mg", 0.2814, 0.8502, 0.6186], ["O", 0.3867, 0.6547, 0.9115], ["O", 0.0305, 0.2577, 0.8112], ["Mg", 0.3209, 0.8348, 0.7964], ["O", 0.4251, 0.0973, 0.5377], ["Mg", 0.2482, 0.6798, 0.9365], ["Mg", 0.2801, 0.9368, 0.7042], ["O", 0.8824, 0.8442, 0.5909], ["O", 0.7796, 0.2904, 0.7009], ["Mg", 0.42, 0.7202, 0.5821], ["O", 0.1808, 0.5259, 0.9603], ["Mg", 0.9321, 0.6991, 0.795], ["Mg", 0.0854, 0.8754, 0.9454], ["Mg", 0.6969, 0.7869, 0.9464], ["O", 0.6893, 0.944, 0.9331], ["Mg", 0.0511, 0.1638, 0.5302], ["Mg", 0.7634, 0.516, 0.7972], ["O", 0.5651, 0.6475, 0.7698], ["O", 0.5186, 0.464, 0.8956], ["Mg", 0.6465, 0.9119, 0.7148], ["O", 0.6787, 0.8844, 0.6299], ["O", 0.8847, 0.4969, 0.5923], ["Mg", 0.5259, 0.3627, 0.6211], ["O", 0.3748, 0.4042, 0.6079], ["O", 0.9524, 0.0145, 0.6495], ["Mg", 0.5264, 0.7777, 0.5055], ["O", 0.873, 0.1632, 0.9456], ["Mg", 0.1301, 0.9767, 0.5367], ["O", 0.1731, 0.4613, 0.8083], ["Mg", 0.7019, 0.6734, 0.7423], ["Mg", 0.7168, 0.9612, 0.5095], ["Mg", 0.9316, 0.5153, 0.8683], ["Mg", 0.4966, 0.4381, 0.8315], ["O", 0.2543, 0.9511, 0.5728], ["O", 0.4303, 0.7907, 0.839], ["O", 0.8414, 0.0304, 0.8646], ["O", 0.4156, 0.163, 0.8939], ["O", 0.5266, 0.6208, 0.593], ["Mg", 0.6095, 0.0852, 0.6451], ["Mg", 0.9981, 0.2881, 0.8694], ["O", 0.2651, 0.2107, 0.8156], ["O", 0.7842, 0.6725, 0.7923], ["O", 0.9057, 0.4546, 0.7778], ["Mg", 0.9155, 0.7625, 0.9205], ["Mg", 0.3968, 0.2675, 0.78], ["O", 0.36, 0.8382, 0.6715], ["O", 0.9865, 0.0367, 0.5107], ["O", 0.4578, 0.2936, 0.9647], ["Mg", 0.7187, 0.7613, 0.6608], ["Mg", 0.8396, 0.5214, 0.5328], ["O", 0.1561, 0.2592, 0.6588], ["Mg", 0.0721, 0.932, 0.6676], ["Mg", 0.6073, 0.9241, 0.5816], ["O", 0.6929, 0.8848, 0.8164], ["Mg", 0.4776, 0.7371, 0.7352], ["Mg", 0.5458, 0.5984, 0.6512], ["O", 0.468, 0.2898, 0.8309], ["Mg", 0.8834, 0.3132, 0.8001], ["Mg", 0.4667, 0.166, 0.5931], ["Mg", 0.5339, 0.9224, 0.8118], ["O", 0.6572, 0.2438, 0.8875], ["Mg", 0.2803, 0.5248, 0.6073], ["O", 0.0449, 0.425, 0.8941], ["Mg", 0.2145, 0.0631, 0.6115], ["O", 0.9977, 0.8945, 0.7168], ["O", 0.1123, 0.0404, 0.7941], ["Mg", 0.0448, 0.1556, 0.7662], ["O", 0.8417, 0.8927, 0.4844], ["Mg", 0.3006, 0.534, 0.7824], ["Mg", 0.4816, 0.7928, 0.8949], ["O", 0.0471, 0.8404, 0.5347], ["Mg", 0.9375, 0.2841, 0.6996], ["Mg", 0.2923, 0.1575, 0.5448], ["O", 0.751, 0.223, 0.7907], ["O", 0.3392, 0.3025, 0.6946], ["O", 0.5899, 0.077, 0.5846], ["O", 0.694, 0.4871, 0.5501], ["O", 0.4287, 0.5764, 0.6886], ["Mg", 0.1659, 0.3147, 0.7922], ["Mg", 0.6867, 0.4146, 0.6946], ["O", 0.086, 0.1006, 0.5817], ["O", 0.0708, 0.3002, 0.505], ["Mg", 0.0872, 0.7127, 0.8581], ["O", 0.4459, 0.9387, 0.9082], ["Mg", 0.0235, 0.1453, 0.6319], ["Mg", 0.0676, 0.9092, 0.7689], ["O", 0.9369, 0.8536, 0.798], ["O", 0.181, 0.6861, 0.6886], ["Mg", 0.507, 0.8669, 0.6538], ["O", 0.2184, 0.4878, 0.7289], ["O", 0.7567, 0.1023, 0.6367], ["Mg", 0.2355, 0.1599, 0.6987], ["O", 0.7854, 0.0069, 0.558], ["Mg", 0.1567, 0.1045, 0.9251], ["Mg", 0.9388, 0.0748, 0.9054], ["O", 0.7006, 0.2148, 0.5205], ["Mg", 0.1393, 0.1253, 0.8405], ["O", 0.1418, 0.5154, 0.6356], ["O", 0.3151, 0.1736, 0.6021], ["Mg", 0.5595, 0.3426, 0.9251], ["O", 0.5259, 0.2212, 0.6463], ["O", 0.1302, 0.8353, 0.6307], ["O", 0.4527, 0.4929, 0.5135], ["Mg", 0.1682, 0.3683, 0.5426], ["Mg", 0.371, 0.504, 0.8942], ["O", 0.2692, 0.3837, 0.893], ["O", 0.0401, 0.7313, 0.96], ["O", 0.7673, 0.29, 0.5918], ["Mg", 0.392, 0.9528, 0.5481], ["O", 0.0338, 0.66, 0.7529], ["Mg", 0.6722, 0.3389, 0.5515], ["O", 0.5449, 0.9976, 0.6846], ["Mg", 0.5644, 0.0326, 0.9214], ["Mg", 0.1527, 0.3738, 0.9347], ["O", 0.8311, 0.6807, 0.5282], ["Mg", 0.3106, 0.6896, 0.8577], ["O", 0.5897, 0.0382, 0.8606], ["Mg", 0.8946, 0.5109, 0.7198], ["Mg", 0.3003, 0.2918, 0.6371], ["O", 0.6059, 0.0411, 0.4865], ["O", 0.6928, 0.6198, 0.9453], ["O", 0.5251, 0.8876, 0.7541], ["O", 0.3342, 0.6916, 0.7656], ["O", 0.914, 0.6104, 0.9132], ["O", 0.7585, 0.6628, 0.6203], ["Mg", 0.9451, 0.7488, 0.7118], ["Mg", 0.7343, 0.3812, 0.8775], ["Mg", 0.3272, 0.6847, 0.6739], ["O", 0.2046, 0.7872, 0.8344], ["O", 0.8564, 0.3915, 0.4963], ["O", 0.1924, 0.0289, 0.6674], ["O", 0.5291, 0.2964, 0.5655], ["Mg", 0.1763, 0.8941, 0.8728], ["Mg", 0.1018, 0.5559, 0.6944], ["Mg", 0.1905, 0.7218, 0.7428], ["Mg", 0.4766, 0.0357, 0.7364], ["O", 0.0055, 0.5355, 0.519], ["O", 0.2147, 0.8752, 0.7527], ["Mg", 0.9083, 0.3463, 0.5898], ["Mg", 0.1704, 0.3528, 0.7083], ["O", 0.6297, 0.4615, 0.6436], ["O", 0.6197, 0.1413, 0.9668], ["Mg", 0.7363, 0.2242, 0.9399], ["O", 0.0235, 0.846, 0.887], ["O", 0.7134, 0.38, 0.9406], ["O", 0.3816, 0.9857, 0.8105], ["Mg", 0.7774, 0.16, 0.7392], ["Mg", 0.7289, 0.5166, 0.6052], ["O", 0.5425, 0.7608, 0.9501], ["O", 0.2926, 0.2999, 0.5217], ["O", 0.5655, 0.3719, 0.7222], ["O", 0.3837, 0.5573, 0.8374], ["Mg", 0.9074, 0.8921, 0.8515], ["Mg", 0.3782, 0.0251, 0.8663], ["Mg", 0.7682, 0.1673, 0.8464], ["Mg", 0.0536, 0.5831, 0.9334], ["O", 0.0187, 0.4156, 0.7002], ["O", 0.2215, 0.8319, 0.9247], ["Mg", 0.7121, 0.9452, 0.8716], ["O", 0.4089, 0.4286, 0.7704], ["O", 0.8522, 0.2982, 0.8577], ["Mg", 0.7608, 0.7591, 0.5736], ["Mg", 0.3671, 0.4503, 0.7127], ["O", 0.9478, 0.6217, 0.6796], ["Mg", 0.4882, 0.2523, 0.7008], ["Mg", 0.1417, 0.6802, 0.6328], ["O", 0.1879, 0.1064, 0.5073], ["Mg", 0.0471, 0.5249, 0.7852], ["O", 0.9401, 0.2729, 0.6414], ["Mg", 0.0617, 0.5201, 0.5763], ["Mg", 0.6163, 0.296, 0.7731], ["Mg", 0.5716, 0.5683, 0.5427], ["O", 0.7798, 0.7922, 0.7171], ["O", 0.1594, 0.2345, 0.7429], ["O", 0.6483, 0.8326, 0.5359], ["Mg", 0.0666, 0.3749, 0.6399], ["O", 0.1147, 0.2365, 0.9583], ["O", 0.3786, 0.7167, 0.5243], ["Mg", 0.9083, 0.9258, 0.5401], ["O", 0.7824, 0.5135, 0.8569], ["O", 0.6019, 0.6854, 0.87], ["Mg", 0.8977, 0.0121, 0.7033], ["O", 0.3647, 0.8712, 0.9936], ["Mg", 0.9895, 0.6925, 0.5307], ["O", 0.0043, 0.6092, 0.8324], ["O", 0.0599, 0.364, 0.5821], ["O", 0.6282, 0.4357, 0.8012], ["Mg", 0.4057, 0.3741, 0.5489], ["O", 0.0301, 0.6666, 0.5896], ["O", 0.4233, 0.8967, 0.491], ["Mg", 0.8198, 0.9689, 0.6178], ["O", 0.1758, 0.6197, 0.8895], ["Mg", 0.2673, 0.0545, 0.7811], ["O", 0.0375, 0.0228, 0.95], ["O", 0.2253, 0.0343, 0.8778], ["Mg", 0.369, 0.1816, 0.9472], ["Mg", 0.7872, 0.2439, 0.6459], ["Mg", 0.549, 0.6106, 0.9189], ["Mg", 0.9084, 0.625, 0.6243], ["O", 0.7401, 0.5308, 0.7267], ["Mg", 0.3298, 0.9259, 0.9418], ["Mg", 0.735, 0.14, 0.5768], ["Mg", 0.166, 0.4803, 0.8636], ["O", 0.5963, 0.6432, 0.4898], ["Mg", 0.7975, 0.8884, 0.7713], ["O", 0.8451, 0.8242, 0.9717], ["Mg", 0.3382, 0.2691, 0.862], ["Mg", 0.5636, 0.1433, 0.5257], ["Mg", 0.5522, 0.4975, 0.7545], ["O", 0.3284, 0.0672, 0.7294], ["Mg", 0.7097, 0.7437, 0.834], ["O", 0.4575, 0.8684, 0.5932], ["O", 0.7634, 0.0053, 0.7343], ["Mg", 0.7634, 0.6238, 0.8944], ["Mg", 0.0295, 0.8199, 0.5911], ["O", 0.2786, 0.0643, 0.9605], ["Mg", 0.3231, 0.5756, 0.5189]]}, "definitions": "The barrier for holes is the channel's valence edge less the insulator's, and that for electrons is the insulator's conduction edge less the channel's. By our own rule, the glass's valence edge passes over one filled level for every 20 anions, which in oxides usually puts it 0.2 to 0.7 eV under the highest, and with nitrogen can put it further. Its conduction edge passes over up to as many empty levels that are spread over fewer than ten atoms.", "notes_on_the_results": {"caveats": ["The channel has next to no gap in this calculation, and any that the real one has would lower the barrier for electrons."]}, "run_times": ["r²SCAN and HSE06 on the channel's crystal in our DFT code (8 atoms): 296 s on 16 vCPUs (Intel Xeon).", "melt, quench and vibrations of the glass with PET-MAD, 6 runs (132 atoms): 2,167 to 2,276 s each on 4 vCPUs (AMD EPYC).", "r²SCAN relaxation of the glass in our DFT code, 6 runs (132 atoms): 111 to 925 s each on 16 vCPUs (AMD EPYC, Intel Xeon).", "levels of the glass in our DFT code, once with HSE06 and twice with dielectric-dependent PBE0, 6 runs (132 atoms): 323 to 548 s each on 16 vCPUs (AMD EPYC).", "melt and quench of the insulator on the channel with PET-MAD, 10 runs (314 atoms): 749 to 1,890 s each on 16 vCPUs (AMD EPYC, Intel Xeon).", "r²SCAN relaxation of the stack in our DFT code, 10 runs (314 atoms): 381 to 1,408 s each on 16 vCPUs (AMD EPYC, Intel Xeon)."]}